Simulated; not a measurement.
{"formula": "PaCo2Ir", "space_group": "P4/mmm", "property": "orbital make-up of the electronic states", "method": {"name": "r²SCAN, with Löwdin's projections of the states", "program": "our DFT code", "known_error": "In our tests on 61 crystals, our DFT code and VASP agreed within 0.05 eV on a centre and 1 point on a share nine times in ten, but another choice of orbitals often changes a share by 10 to 60% of itself, and typically moves a centre by 0.1 eV, or by 0.3 for an early metal's d and 0.7 for a metal's p."}, "notes": ["Our DFT code projects the states on free atoms' orbitals, made orthogonal by Löwdin's method, and our own script averages over energy, so counts and shares are approximate.", "A shell's centre is the mean energy of the middle 80% of its filled states, over all its element's atoms, and its marks are the means around their 10% and 90% points. Its count includes its share of the bonds, so a formally empty shell has one too.", "Energies are from the Fermi level, and states are counted down to −12 eV, or −17 for Pa 6d. A shell may have gaps between its marks, so its centre is a mean and needn't be a level. Weight in a distant band can pull a mark far out, and the centre too.", "In reality the 5f states of Pa are much changed by spin–orbit coupling and by correlation, which are left out, so their figures are only a rough guide.", "Densities of states are of both spins, and are converged to about 5%, except beside narrow peaks and in dips. Those at the Fermi level are averaged over about 0.1 eV, so beside a steep edge they take in its tail.", "The rest of the states lies in shells that aren't named, such as most elements' outer s, or in no orbital, as between the atoms. Most metals' empty p shells aren't projected on, so their neighbours' counts and shares take in part of that weight.", "The d shell of Pa is wide enough to take in part of the neighbours' states, so its weight in the filled states and at the Fermi level can be too high.", "These states are calculated without spin–orbit coupling, which would split Ir 5d.", "The remaining notes are on the crystal's structure and ground state.", "Few compounds of Pa have been made, so a missing competing phase is likelier than usual.", "r²SCAN puts the magnetic metals Cr, Fe and Co too low in energy beside many of their compounds, so one that has been made can seem unstable, most of all where that element is among its competing phases.", "A partly filled 5f shell has several states in r²SCAN, and a calculation can end in one that is up to 0.1 eV per atom above the lowest, with another gap and another ranking of the magnetic orders. In our tests, r²SCAN's volumes for metals with moments on uranium, plutonium or americium ran from 6% too small to 15% too large.", "The ground state's moments on protactinium are the spins alone, without the orbital moments that spin–orbit coupling brings. The real moments on protactinium, and their order, may be quite different, and in many such metals they vanish.", "DFT can miss strong correlation in the 5f bands of protactinium, so the real states at the Fermi level may be quite different.", "r²SCAN can give a metal moments that are too large, or that the real one lacks, and can choose the wrong order."], "values": {"filled_shells": {"Pa 6d": {"electrons_per_atom": 3.5, "centre_eV": -3.52, "lower_mark_eV": -5.4, "upper_mark_eV": -1.0}, "Pa 5f": {"electrons_per_atom": 1.8, "centre_eV": -1.89, "lower_mark_eV": -3.9, "upper_mark_eV": -0.5}, "Co 3d": {"electrons_per_atom": 7.8, "centre_eV": -1.82, "lower_mark_eV": -3.8, "upper_mark_eV": -0.6}, "Ir 5d": {"electrons_per_atom": 7.8, "centre_eV": -3.24, "lower_mark_eV": -4.9, "upper_mark_eV": -1.1}}, "states_at_the_fermi_level_per_eV_per_atom": 0.53, "mean_states_per_eV_per_atom_in_ranges_from_the_fermi_level": {"−1.5 to 0 eV": 1.6, "−0.3 to 0 eV": 0.69, "0 to 0.3 eV": 0.42, "0 to 1.5 eV": 0.47}, "shares_at_the_fermi_level_percent": {"Co 3d": 57, "Pa 5f": 12, "Ir 5d": 12, "Pa 6d": 8, "the rest": 12}, "states_at_the_fermi_level_per_eV_per_atom_of_its_element": {"Pa 6d": 0.17, "Pa 5f": 0.24, "Co 3d": 0.6, "Ir 5d": 0.24}}, "structure": {"cell": {"a": 3.935, "c": 3.861}, "sites": [["Pa", "1a", 0, 0, 0], ["Co", "2e", 0, 0.5, 0.5], ["Ir", "1c", 0.5, 0.5, 0]], "relaxed_in": "r²SCAN", "starting_structure": "a calculated one from the Open Quantum Materials Database"}, "ground_state": {"method": "r²SCAN", "program": "our DFT code", "energy_above_hull_meV_per_atom": 77, "magnetic_order": "ferromagnetic"}, "notes_on_the_results": {"notes": ["Within 1.5 eV of the Fermi level the density of states, per eV and atom and averaged over about 0.1 eV, is highest (2.53) at −1.05 eV. It stays above half of that from −2.38 to −0.58 eV, which reaches beyond those 1.5 eV. Within 1.5 eV of the Fermi level it is lowest (0.27) at +0.45 eV."]}, "run_times": {"this_property": ["Our DFT code, r²SCAN single point with density of states (4 atoms, 9×9×9 k-mesh, 17×17×17 k-mesh for the density of states, spin-polarised): 64 s on 4 vCPUs (Intel Xeon)."]}}